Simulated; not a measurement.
{"material": "P6₃/mmc Mg(0001) on P-62m TaN(11-20)", "family": "joints between two conductors", "design": {"substrate": "TaN", "film": "Mg", "fit": 1}, "method": "One abrupt interface between two stoichiometric slabs in vacuum, at 0 K, with the film strained to the substrate. Indices are on the axes of each space group's standard setting. Each crystal was relaxed beforehand in r²SCAN+rVV10 in VASP. The learned potential PET-MAD ranked its faces and endings, and with D3 chose the arrangement, and but for magnetic metals and some other magnets set the film's thinning and inner displacements and each slab's far face, which DFT holds as they are. r²SCAN+rVV10 in our DFT code (PAW, 480 eV, dipole correction) relaxed up to 6 Å on each side of the interface, and the same atoms of each slab alone, for up to three pairs of endings. The values are those of the pair with the highest work of separation less the cost of its two cuts, which is the potential's less what the bare slabs gain in DFT. That pair's bare substrate is then looked up in a table, made once beforehand, of the slabs that this library's calculations relaxed for the same cut of that face. The lowest in the same cell and on the same k-mesh is taken, unless one on another mesh, or in a smaller cell that tiles this one, is clearly lower. Any with more paired anions is passed over. The table's slab is run as it stands, in this cell and on this k-mesh, and here it's 0.44 J/m² lower than the search's own. So the work of separation, the substrate's bare levels and the contact potential are that slab's. The bare film is the search's own, and may not be its lowest.", "check_against_measurements": {"summary": "The works were compared with published values for 30 pairs. The 6 pairs of solid elements, whose values rest on estimated surface energies, were 0.27 J/m² off (root mean square), but the 24 of a metal on a carbide, nitride or boride, mostly measured as liquid drops and then raised by 28% (the median by which the solid metals' calculated surface energies exceed their liquids' measured surface tensions), were 1.3 J/m² too high on average, and their differences hardly beat predicting none (1.15 against 1.26 J/m²). The work functions of 41 faces, nearly all of elements, were 0.31 eV off, and 0.11 eV too low on average. Works between other compounds, and the distance, are unchecked. About a fifth of the library was added after this comparison: most of its magnets, ordered alloys and semimetals, every crystal of over 24 atoms, and those with Pr, Nd or a noble gas.", "properties": {"work of separation": {"bar": "missed, with an error in a change of 1.18 J/m², against a bar of 0.45 and 1.44 for predicting no change", "least_change_taken_as_resolved": "1.45 J/m²"}, "contact potential": {"bar": "missed, with an error in a change of 0.41 eV, against a bar of 0.30 and 0.82 for predicting no change", "least_change_taken_as_resolved": "0.45 eV"}}}, "warnings": ["Nothing tests how far the two crystals would react in time, or whether this interface could be grown. Other faces, endings or oxygen contents can give very different values."], "caution": "Some of these results are doubtful; see the notes after them.", "substrate": {"formula": "TaN", "space_group": "P-62m", "lattice_lengths_A": [5.193, 5.193, 2.905], "face": "(11-20)", "cells_in_the_ending": 1, "outer_planes_before_relaxing": "N₂, N at 0.5 Å, Ta₃ at 1.0 Å, N₂ at 2.6 Å", "on_the_relaxed_bare_face": "each element's outermost atom lies at a depth of 0.0 Å for N and 0.6 Å for Ta", "bare_work_function_eV": 5.09}, "film": {"formula": "Mg", "space_group": "P6_3/mmc", "lattice_lengths_A": [3.142, 3.142, 5.236], "face": "(0001)", "cells_in_the_ending": 1, "outer_planes_before_relaxing": "Mg, Mg at 2.6 Å", "note": "The lattice lengths are the unstrained crystal's, and the bare levels the strained film's.", "bare_work_function_eV": 3.84}, "fit": "12 cells of Mg(0001) on 4 of TaN(11-20), with [1-210] along [1-101], in 104.5 Å² and 180 atoms; the film is strained by +3.0% and −1.1% in the plane and −0.4% along its normal", "values": {"work_of_separation_J_per_m2": null, "shortest_distance_across_A": 2.09, "contact_potential_eV": -1.25}, "standard_errors": {}, "definitions": {"work_of_separation_J_per_m2": "The energy to part the interface into two relaxed slabs, with the film still strained.", "shortest_distance_across_A": "The shortest distance between an atom of the substrate and one of the film.", "contact_potential_eV": "The film's work function less the substrate's, on the bare faces that join."}, "search": ["TaN ends, before relaxing and in one cell of its face, in N₂, N at 0.5 Å, Ta₃ at 1.0 Å, N₂ at 2.6 Å", "Mg ends, before relaxing and in one cell of its face, in Mg, Mg at 2.6 Å"], "other_endings": [], "bonding": "shortest distance across 2.09 Å (Mg–N, the film's atom first); contacts within 1.17 times their covalent radii and 0.7 Å of both atoms' shortest: Mg–N 19.1 per nm² at 2.09–2.15 Å", "structure": {"cell_A": [[2.905, 8.994, 0.0], [-11.62, 0.0, 0.0], [0.0, 0.0, 38.4]], "symbols": "Ta Ta Ta N N N Ta Ta Ta N N N Ta Ta Ta N N N Ta Ta Ta N N N Ta Ta Ta N N N Ta Ta Ta N N N Ta Ta Ta N N N Ta Ta Ta N N N Ta Ta Ta N N N Ta Ta Ta N N N Ta Ta Ta N N N Ta Ta Ta N N N Ta Ta Ta N N N Ta Ta Ta N N N Ta Ta Ta N N N Ta Ta Ta N N N Ta Ta Ta N N N Ta Ta Ta N N N Ta Ta Ta N N N Ta Ta Ta N N N Mg Mg Mg Mg Mg Mg Mg Mg Mg Mg Mg Mg Mg Mg Mg Mg Mg Mg Mg Mg Mg Mg Mg Mg Mg Mg Mg Mg Mg Mg Mg Mg Mg Mg Mg Mg Mg Mg Mg Mg Mg Mg Mg Mg Mg Mg Mg Mg Mg Mg Mg Mg Mg Mg Mg Mg Mg Mg Mg Mg", "substrate_atoms": 120, "positions_from_the_learned_potential_A": [[-8.71, 0.01, 7.5], [-7.26, 6.02, 7.85], [-7.26, 3.0, 7.86], [-8.71, 4.51, 7.76], [-8.72, 7.41, 8.69], [-8.71, 1.61, 8.7], [-8.72, 4.5, 10.13], [-7.26, 1.49, 10.29], [-7.26, 7.51, 10.29], [-8.71, 0.0, 10.86], [-8.71, 2.79, 11.24], [-8.71, 6.21, 11.24], [-8.71, 0.0, 12.86], [-7.26, 6.0, 12.86], [-7.26, 3.0, 12.86], [-8.71, 4.5, 13.41], [-8.71, 7.23, 13.88], [-8.71, 1.77, 13.88], [-8.72, 4.49, 15.44], [-7.26, 1.49, 15.46], [-7.26, 7.5, 15.46], [-5.81, 8.99, 16.09], [-8.72, 2.73, 16.45], [-8.72, 6.25, 16.45], [-5.81, 8.98, 18.14], [-7.27, 5.99, 18.02], [-7.26, 2.99, 18.01], [-8.72, 4.49, 18.61], [-8.74, 7.16, 19.09], [-8.7, 1.81, 19.07], [-5.81, 0.01, 7.5], [-4.36, 6.02, 7.85], [-4.36, 3.0, 7.86], [-5.81, 4.51, 7.76], [-5.81, 7.41, 8.69], [-5.81, 1.61, 8.7], [-5.81, 4.5, 10.13], [-4.36, 1.49, 10.29], [-4.36, 7.51, 10.29], [-5.81, 0.0, 10.86], [-5.81, 2.79, 11.24], [-5.81, 6.21, 11.24], [-5.81, 0.0, 12.86], [-4.36, 6.0, 12.86], [-4.36, 3.0, 12.86], [-5.81, 4.5, 13.41], [-5.81, 7.23, 13.88], [-5.81, 1.77, 13.88], [-5.81, 4.49, 15.44], [-4.36, 1.48, 15.46], [-4.36, 7.5, 15.46], [-2.91, 8.99, 16.09], [-5.81, 2.73, 16.44], [-5.82, 6.25, 16.44], [-2.9, 8.98, 18.14], [-4.37, 5.99, 18.01], [-4.35, 2.99, 18.01], [-5.81, 4.49, 18.58], [-5.83, 7.15, 19.07], [-5.8, 1.82, 19.06], [-2.9, 0.01, 7.5], [-1.45, 6.02, 7.85], [-1.45, 3.0, 7.86], [-2.9, 4.51, 7.76], [-2.91, 7.41, 8.69], [-2.9, 1.61, 8.7], [-2.9, 4.5, 10.13], [-1.45, 1.49, 10.29], [-1.45, 7.51, 10.29], [-2.9, 0.0, 10.86], [-2.9, 2.79, 11.24], [-2.9, 6.21, 11.24], [-2.9, 0.0, 12.86], [-1.45, 6.0, 12.86], [-1.45, 3.0, 12.86], [-2.9, 4.5, 13.41], [-2.9, 7.23, 13.88], [-2.9, 1.77, 13.88], [-2.9, 4.49, 15.44], [-1.45, 1.48, 15.46], [-1.45, 7.5, 15.46], [0.0, 8.99, 16.09], [-2.9, 2.73, 16.45], [-2.91, 6.25, 16.44], [0.0, 8.99, 18.14], [-1.46, 5.99, 18.01], [-1.45, 2.98, 18.02], [-2.91, 4.49, 18.58], [-2.92, 7.15, 19.06], [-2.89, 1.82, 19.07], [0.0, 0.01, 7.5], [1.45, 6.02, 7.85], [-10.17, 3.0, 7.86], [0.0, 4.51, 7.76], [-0.0, 7.41, 8.69], [0.0, 1.61, 8.7], [-0.0, 4.5, 10.13], [-10.16, 1.49, 10.29], [1.45, 7.51, 10.29], [-11.62, 0.0, 10.86], [0.0, 2.79, 11.24], [0.0, 6.21, 11.24], [0.0, 0.0, 12.86], [1.45, 6.0, 12.86], [-10.17, 3.0, 12.86], [-0.0, 4.5, 13.41], [0.0, 7.23, 13.88], [0.0, 1.77, 13.88], [0.0, 4.49, 15.44], [-10.17, 1.49, 15.47], [1.45, 7.5, 15.46], [-8.72, 8.99, 16.09], [0.0, 2.73, 16.45], [-0.0, 6.25, 16.44], [-8.71, 8.99, 18.15], [1.44, 5.99, 18.02], [-10.16, 2.98, 18.02], [-0.0, 4.49, 18.6], [-0.02, 7.16, 19.07], [0.02, 1.81, 19.09], [-2.49, 7.11, 30.9], [-0.72, 6.66, 28.3], [-2.49, 7.11, 25.71], [-0.74, 6.52, 23.16], [-1.51, 7.52, 20.53], [0.65, 7.85, 30.9], [-9.19, 7.41, 28.3], [0.66, 7.86, 25.71], [-9.15, 7.43, 23.25], [1.38, 7.48, 20.57], [-7.82, 8.6, 30.9], [-6.05, 8.16, 28.3], [-7.82, 8.61, 25.71], [-6.0, 8.38, 23.09], [-7.31, 7.43, 20.59], [-7.58, 0.36, 30.9], [-2.9, 8.91, 28.3], [-7.58, 0.36, 25.71], [-2.92, 8.95, 23.0], [-7.21, 1.43, 20.53], [-4.43, 1.11, 30.9], [-2.66, 0.66, 28.3], [-4.43, 1.11, 25.71], [-2.75, 0.49, 23.06], [-4.33, 1.51, 20.55], [-1.28, 1.86, 30.9], [-11.13, 1.41, 28.3], [-1.28, 1.86, 25.71], [0.39, 1.41, 23.24], [-1.42, 1.54, 20.59], [-9.76, 2.61, 30.9], [-7.98, 2.16, 28.3], [-9.75, 2.61, 25.71], [-8.01, 2.36, 23.17], [-10.1, 1.51, 20.58], [-6.61, 3.36, 30.9], [-4.84, 2.91, 28.3], [-6.61, 3.36, 25.71], [-4.84, 2.95, 23.12], [-5.79, 4.44, 20.63], [-3.46, 4.11, 30.9], [-1.69, 3.66, 28.3], [-3.46, 4.11, 25.71], [-1.73, 3.54, 23.12], [-2.93, 4.51, 20.63], [-0.31, 4.86, 30.9], [-10.16, 4.41, 28.3], [-0.31, 4.86, 25.71], [-10.19, 4.42, 23.22], [-0.03, 4.48, 20.66], [-8.79, 5.61, 30.9], [-7.02, 5.16, 28.3], [-8.79, 5.61, 25.71], [-7.01, 5.35, 23.13], [-8.7, 4.47, 20.67], [-5.64, 6.36, 30.9], [-3.87, 5.91, 28.3], [-5.64, 6.36, 25.71], [-3.91, 5.94, 23.11], [-4.39, 7.45, 20.55]], "relaxed_positions_A": [[-8.71, 0.01, 7.5], [-7.26, 6.02, 7.85], [-7.26, 3.0, 7.86], [-8.71, 4.51, 7.76], [-8.72, 7.41, 8.69], [-8.71, 1.61, 8.7], [-8.72, 4.5, 10.13], [-7.26, 1.49, 10.29], [-7.26, 7.51, 10.29], [-8.71, 0.0, 10.86], [-8.71, 2.79, 11.24], [-8.71, 6.21, 11.24], [-8.71, 0.0, 12.86], [-7.26, 6.0, 12.86], [-7.26, 3.0, 12.86], [-8.71, 4.5, 13.41], [-8.71, 7.23, 13.88], [-8.71, 1.77, 13.88], [-8.72, 4.5, 15.44], [-7.26, 1.49, 15.45], [-7.26, 7.5, 15.45], [-5.81, 8.99, 16.06], [-8.71, 2.72, 16.45], [-8.72, 6.27, 16.45], [-5.81, 8.98, 18.12], [-7.27, 6.0, 18.01], [-7.26, 2.99, 18.0], [-8.72, 4.49, 18.62], [-8.73, 7.14, 19.07], [-8.71, 1.84, 19.06], [-5.81, 0.01, 7.5], [-4.36, 6.02, 7.85], [-4.36, 3.0, 7.86], [-5.81, 4.51, 7.76], [-5.81, 7.41, 8.69], [-5.81, 1.61, 8.7], [-5.81, 4.5, 10.13], [-4.36, 1.49, 10.29], [-4.36, 7.51, 10.29], [-5.81, 0.0, 10.86], [-5.81, 2.79, 11.24], [-5.81, 6.21, 11.24], [-5.81, 0.0, 12.86], [-4.36, 6.0, 12.86], [-4.36, 3.0, 12.86], [-5.81, 4.5, 13.41], [-5.81, 7.23, 13.88], [-5.81, 1.77, 13.88], [-5.81, 4.5, 15.44], [-4.36, 1.49, 15.45], [-4.36, 7.5, 15.45], [-2.9, 8.99, 16.06], [-5.81, 2.72, 16.44], [-5.81, 6.27, 16.45], [-2.91, 8.99, 18.11], [-4.36, 6.0, 18.0], [-4.35, 2.99, 18.0], [-5.81, 4.49, 18.6], [-5.82, 7.13, 19.06], [-5.8, 1.85, 19.05], [-2.9, 0.01, 7.5], [-1.45, 6.02, 7.85], [-1.45, 3.0, 7.86], [-2.9, 4.51, 7.76], [-2.91, 7.41, 8.69], [-2.9, 1.61, 8.7], [-2.9, 4.5, 10.13], [-1.45, 1.49, 10.29], [-1.45, 7.51, 10.29], [-2.9, 0.0, 10.86], [-2.9, 2.79, 11.24], [-2.9, 6.21, 11.24], [-2.9, 0.0, 12.86], [-1.45, 6.0, 12.86], [-1.45, 3.0, 12.86], [-2.9, 4.5, 13.41], [-2.9, 7.23, 13.88], [-2.9, 1.77, 13.88], [-2.9, 4.5, 15.44], [-1.45, 1.49, 15.45], [-1.45, 7.5, 15.45], [0.0, 8.99, 16.06], [-2.9, 2.72, 16.44], [-2.91, 6.27, 16.44], [0.0, 9.0, 18.11], [-1.46, 6.0, 18.0], [-1.45, 2.99, 18.01], [-2.91, 4.5, 18.6], [-2.91, 7.14, 19.05], [-2.9, 1.86, 19.06], [0.0, 0.01, 7.5], [1.45, 6.02, 7.85], [-10.17, 3.0, 7.86], [0.0, 4.51, 7.76], [-0.0, 7.41, 8.69], [0.0, 1.61, 8.7], [0.0, 4.5, 10.13], [-10.16, 1.49, 10.29], [1.45, 7.51, 10.29], [-11.62, 0.0, 10.86], [0.0, 2.79, 11.24], [0.0, 6.21, 11.24], [0.0, 0.0, 12.86], [1.45, 6.0, 12.86], [-10.17, 3.0, 12.86], [0.0, 4.5, 13.41], [0.0, 7.23, 13.88], [0.0, 1.77, 13.88], [0.0, 4.5, 15.44], [-10.17, 1.49, 15.45], [1.45, 7.5, 15.45], [-8.72, 8.99, 16.06], [0.0, 2.72, 16.45], [-0.0, 6.27, 16.45], [-8.72, 8.99, 18.12], [1.45, 6.0, 18.01], [-10.16, 2.99, 18.01], [-0.0, 4.5, 18.62], [-0.01, 7.15, 19.06], [0.01, 1.85, 19.07], [-2.49, 7.11, 30.88], [-0.72, 6.67, 28.27], [-2.49, 7.11, 25.69], [-0.74, 6.55, 23.17], [-1.49, 7.56, 20.53], [0.65, 7.86, 30.88], [-9.19, 7.42, 28.27], [0.65, 7.86, 25.69], [-9.16, 7.43, 23.26], [1.39, 7.53, 20.56], [-7.82, 8.61, 30.88], [-6.05, 8.16, 28.27], [-7.82, 8.61, 25.69], [-6.01, 8.36, 23.14], [-7.3, 7.45, 20.59], [-7.58, 0.37, 30.88], [-2.9, 8.91, 28.27], [-7.58, 0.37, 25.69], [-2.92, 8.96, 23.06], [-7.22, 1.42, 20.53], [-4.43, 1.12, 30.88], [-2.66, 0.67, 28.27], [-4.43, 1.12, 25.69], [-2.73, 0.52, 23.11], [-4.33, 1.49, 20.56], [-1.28, 1.87, 30.88], [-11.13, 1.42, 28.27], [-1.28, 1.87, 25.69], [0.41, 1.4, 23.25], [-1.42, 1.54, 20.59], [-9.76, 2.62, 30.88], [-7.98, 2.17, 28.27], [-9.75, 2.62, 25.69], [-8.0, 2.33, 23.19], [-10.11, 1.48, 20.57], [-6.61, 3.37, 30.88], [-4.84, 2.92, 28.27], [-6.61, 3.37, 25.69], [-4.83, 2.94, 23.16], [-5.79, 4.46, 20.69], [-3.46, 4.11, 30.88], [-1.69, 3.67, 28.27], [-3.46, 4.12, 25.69], [-1.71, 3.54, 23.17], [-2.93, 4.52, 20.69], [-0.31, 4.86, 30.88], [-10.16, 4.42, 28.27], [-0.31, 4.86, 25.69], [-10.18, 4.42, 23.26], [-0.03, 4.5, 20.72], [-8.79, 5.61, 30.88], [-7.02, 5.17, 28.27], [-8.79, 5.61, 25.69], [-7.03, 5.34, 23.18], [-8.69, 4.49, 20.72], [-5.64, 6.36, 30.88], [-3.87, 5.92, 28.27], [-5.64, 6.36, 25.69], [-3.91, 5.97, 23.15], [-4.38, 7.48, 20.56]], "largest_force_eV_per_A": 0.018}, "notes_on_the_results": {"warnings": ["The joined cell has rearranged, moving an atom of Mg in Mg by 1.7 Å, and another search could end elsewhere.", "Alone, the slab of TaN has rearranged, moving an atom of Ta by 1.5 Å. Its bare levels are that slab's, and the work is measured against it.", "The method joins the film to the table's slab again only where under 0.5 J/m² of work is left, so this joined cell is the search's own, and may not be the lowest. A lower one would have a higher work, and could have another line-up and dipole.", "The comparison with measurements had each search's own bare slabs and joined cell, so it doesn't test a work that is found this way."], "why_null": "Values of work_of_separation_J_per_m2 that aren't known to be sound are left out."}, "run_times": ["structure search with the learned potential PET-MAD and D3 (180 atoms): 207 s on 16 vCPUs (AMD EPYC).", "r²SCAN+rVV10 relaxation of a slab in our DFT code, 3 runs (60 to 180 atoms): 29 to 687 s each on 16 vCPUs (Intel Xeon).", "r²SCAN+rVV10 single point of a slab in our DFT code, 3 runs (60 to 180 atoms): 93 to 599 s each on 16 vCPUs (Intel Xeon).", "r²SCAN+rVV10 single point of the table's slab in our DFT code (120 atoms): 383 s on 16 vCPUs (Intel Xeon)."]}